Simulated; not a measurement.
{"formula": "Ba2HfS4", "space_group": "P2_1/m", "property": "orbital make-up of the electronic states", "method": {"name": "r²SCAN+rVV10, with Löwdin's projections of the states", "program": "our DFT code", "known_error": "In our tests on 61 crystals, our DFT code and VASP agreed within 0.05 eV on a centre and 1 point on a share nine times in ten, but another choice of orbitals often changes a share by 10 to 60% of itself, and typically moves a centre by 0.1 eV, or by 0.3 for an early metal's d and 0.7 for a metal's p."}, "notes": ["Our DFT code projects the states on free atoms' orbitals, made orthogonal by Löwdin's method, and our own script averages over energy, so counts and shares are approximate.", "A shell's centre is the mean energy of the middle 80% of its filled states, over all its element's atoms, and its marks are the means around their 10% and 90% points. Its count includes its share of the bonds, so a formally empty shell has one too.", "Energies are from the valence-band top, and states are counted down to −17 eV. A shell may have gaps between its marks, so its centre is a mean and needn't be a level. Weight in a distant band can pull a mark far out, and the centre too.", "The shares of the highest filled and the lowest empty state are means over any states that are degenerate with them. Those within 0.3 eV can differ, since a flatter band nearby can outweigh that state.", "The rest of the states lies in shells that aren't named, such as most elements' outer s, or in no orbital, as between the atoms. Most metals' empty p shells aren't projected on, so their neighbours' counts and shares take in part of that weight.", "The empty d shell of Ba is projected on for the shares, and not for the counts.", "The d shell of Ba is wide enough to take in part of the neighbours' states, so its weight in the filled states can be too high.", "These states are calculated without spin–orbit coupling, which would split Ba 5p and Hf 5d.", "The remaining notes are on the crystal's structure and ground state.", "The gap in r²SCAN+rVV10 is typically 20 to 30% too narrow, by our tests."], "values": {"filled_shells": {"Ba 5p": {"electrons_per_atom": 6.0, "centre_eV": -11.88, "lower_mark_eV": -12.5, "upper_mark_eV": -10.8}, "Hf 5d": {"electrons_per_atom": 2.8, "centre_eV": null, "lower_mark_eV": null, "upper_mark_eV": -1.0}, "S 3p": {"electrons_per_atom": 5.0, "centre_eV": -1.37, "lower_mark_eV": -2.5, "upper_mark_eV": -0.4}}, "shares_within_0.3_eV_of_the_valence_band_top_percent": {"S 3p": 90, "Ba 5d": 5, "Hf 5d": 3, "the rest": 3}, "shares_within_0.3_eV_of_the_conduction_band_bottom_percent": {"Ba 5d": 58, "Hf 5d": 24, "S 3p": 8, "the rest": 10}, "shares_of_the_highest_filled_state_percent": {"S 3p": 95, "Hf 5d": 2, "Ba 5d": 1, "the rest": 2}, "shares_of_the_lowest_empty_state_percent": {"Ba 5d": 62, "Hf 5d": 22, "S 3p": 6, "the rest": 10}}, "structure": {"cell": {"a": 7.15, "b": 6.942, "c": 8.874, "beta": 109.12}, "sites": [["Ba", "2e", 0.2082, 0.25, 0.0475], ["Ba", "2e", 0.2801, 0.25, 0.5693], ["Hf", "2e", 0.7716, 0.25, 0.2027], ["S", "2e", 0.5702, 0.25, 0.3689], ["S", "2e", 0.5964, 0.25, 0.9249], ["S", "4f", 0.0016, 0.008, 0.7342]], "relaxed_in": "r²SCAN+rVV10", "starting_structure": "a calculated one from the Alexandria database"}, "ground_state": {"method": "r²SCAN+rVV10", "program": "our DFT code", "energy_above_hull_meV_per_atom": 100, "magnetic_order": "none"}, "notes_on_the_results": {"notes": ["Part of Hf 5d lies far down, among the s bands, which pull its lower mark down to −10.0 eV, and can pull its centre too, which comes out at −2.45 eV, so neither is given as a value.", "The highest energy at which Ba 5p holds most of the states is −11.60 eV, with no empty range between that and the next filled states.", "The remaining notes are on the crystal's structure and ground state.", "Another structure of this formula, one from the Materials Project in space group I4/mmm, lies 98 meV per atom below the crystal."]}, "run_times": {"this_property": ["Our DFT code, r²SCAN+rVV10 single point with density of states, 2 runs (14 atoms, 48 k-points, 448-point k-mesh for the density of states): 22 to 50 s each on 16 vCPUs (AMD EPYC).", "Of these, the runs added for the analysis of the shells (methods run: r²SCAN+rVV10) used 5.9 vCPU-minutes.", "Of these, the runs added for the analysis of the band edges (methods run: r²SCAN+rVV10) used 13 vCPU-minutes.", "A calculation may also rest on runs that weren't added for it."]}}